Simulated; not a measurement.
{"formula": "WO2(TeO3)", "space_group": "Cc", "property": "large polarons", "method": {"name": "r²SCAN, by Fröhlich's model and Feynman's solution of it, from the band masses, the Born charges and the vibrations at Γ", "program": "dft", "known_error": "In our tests on six simple semiconductors and halides, the electrons' coupling lay within 20% of the value that follows from measurements in five (listed by Devreese, arXiv:cond-mat/0004497) and was half of it in CuCl (whose measured phonon we took from memory), and holes, edges of d or f bands and compounds of Pb, Bi or Po weren't tested."}, "notes": ["Spin–orbit coupling is left out. Where an edge is made of the levels of W or Te, other than s levels, it can change that carrier's mass severalfold, and the other values change with the mass.", "Masses are in electron masses, at the polar phonons' energy from each band edge, and α is the Fröhlich coupling. The model leaves out short-range forces, which can trap a carrier whatever its α.", "Here k is in the reciprocal vectors of the cell that is given.", "The remaining notes are on the crystal's structure and ground state.", "The gap in r²SCAN is typically 20 to 30% too narrow, by our tests."], "values": {"electron_frohlich_coupling": 3.04, "electron_polaron_binding_meV": 236, "electron_polaron_mass_m_e": null, "hole_frohlich_coupling": 2.47, "hole_polaron_binding_meV": 188, "hole_polaron_mass_m_e": 2.6, "mean_longitudinal_polar_phonon_meV": 74}, "structure": {"cell": {"a": 8.432, "b": 6.628, "c": 7.568, "beta": 110.94}, "sites": [["W", "4a", 0, 0.0067, 0], ["Te", "4a", 0.0165, 0.4672, 0.7432], ["O", "4a", 0.0249, 0.2836, 0.5506], ["O", "4a", 0.2176, 0.0424, 0.0532], ["O", "4a", 0.2494, 0.446, 0.8841], ["O", "4a", 0.4468, 0.2216, 0.3912], ["O", "4a", 0.4859, 0.4298, 0.7228]], "relaxed_in": "r²SCAN", "starting_structure": "a calculated one from the Alexandria database"}, "ground_state": {"method": "r²SCAN", "program": "dft", "energy_above_hull_meV_per_atom": 47, "magnetic_order": "none"}, "notes_on_the_results": {"notes": ["ε∞ is 5.07 and ε₀ is 18.8, and 1/ε∞ − 1/ε₀, as a mean over directions, is 0.145. The longitudinal polar modes that screen most lie between 35 and 111 meV. One mean stands for them only roughly.", "Electrons, at the zone-boundary point k = (1, 0, 0): the conductivity mass is 2.3, and α uses ⟨√m⟩² = 2.3. Summed over the polar modes, α is 3.04, and with a mean phonon of 74 meV the length √(ħ/2mω) is 4.8 Å. The polaron is bound by 236 meV, and its mass is 5.4. With the band's anisotropy, the coupling adds to the polaron's mass, to first order, as α = 3.95 would in a round band. By direction and band, the masses run from about 0.90 to 9.2 or more, so one mass stands for them only roughly. So heavy a carrier, with so short a length, may really be a small polaron, which this model doesn't describe. Many carriers would lie further from the edge than the band was followed, so the conductivity mass and the polaron's mass are rough. The band is no ellipsoid, and by a rough estimate its warping could change the polaron's mass by over a fifth. So the polaron's mass counts as no value. Another valley at the zone-boundary point k = (0.5, 0.5, 0), 0.06 eV further from the gap, is left out.", "Holes, at Γ: the conductivity mass is 1.5, and α uses ⟨√m⟩² = 1.5. Summed over the polar modes, α is 2.47, and with a mean phonon of 74 meV the length √(ħ/2mω) is 5.9 Å. That is only a few atomic spacings, so the model's values are rough, and the carrier may well trap itself and hop. The polaron is bound by 188 meV, and its mass is 2.6. By direction and band, the masses run from about 0.93 to 3.3 or more, so one mass stands for them only roughly. Another valley at the zone-boundary point k = (0.5, 0.5, 0), 0.08 eV further from the gap, is left out.", "Each band within 0.12 eV of an edge is calculated out to 0.4 Å⁻¹ from it, and interpolated smoothly between the calculated directions. The conductivity mass is from the carriers' mean squared speed in those bands, by Boltzmann's weights. Their kT is set to two fifths of the phonons' energy, so that a parabolic band's current would be carried at that energy.", "For the coupling and the range of masses, a band is taken as a parabola in each direction, which understates α and the polaron's mass where it flattens further out. Where it doesn't reach the phonons' energy, the parabola is fitted where it comes nearest to that, and is rough. In the coupling, a split-off band counts by its Boltzmann factor at 300 K, or is left out if it's over 0.04 eV away and flat in some direction. A polaron's mass is the conductivity mass times the factor that Feynman's whole solution gives for the ellipsoid that best fits its band."]}, "run_times": {"this_property": ["r²SCAN DFPT Γ-point phonons, permittivity and Born charges with their ground state (14 atoms, 75 k-points, further k-points of its own for the field's response): 71 s on 16 vCPUs (Intel Xeon).", "r²SCAN single point with band energies, 2 runs (14 atoms, 48 k-points, bands at 105 k-points): 13 to 18 s each on 16 vCPUs.", "r²SCAN single point with band energies, 6 runs (14 atoms, 48 k-points): from 20 s (bands at 8 k-points) to 30 s (bands at 17 k-points) on 4 vCPUs (Intel Xeon), summing to 2.6 min.", "r²SCAN single point with band energies (14 atoms, 48 k-points, bands at 17 k-points): 24 s on 4 vCPUs (Intel Xeon).", "Together these used 39 vCPU-minutes."]}}